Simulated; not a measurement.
{"material": "amorphous Zn₄₆Al₃₆In₁₈ oxide", "family": "amorphous oxide semiconductors", "design": {"base": "Zn", "second": "In", "second_percent": 18, "third": "Al", "third_percent": 36, "fourth": null, "fourth_percent": 0}, "nominal_atomic_percent": {"Al": 15.86, "In": 7.93, "O": 55.95, "Zn": 20.26}, "method": "One cell of this glass, which learned potentials quenched from the melt and DFT then relaxed. One cell's values scatter about the glass's. Springs kept the hot anions from pairing. So fast a quench leaves more disorder than a real glass has, and the composition may really crystallise or unmix. VASP then calculated the cells in r²SCAN+rVV10 at one k-point, without spin. A cell counts as relaxed if no force is over 0.15 eV/Å. A learned potential proposes how the ions follow a strain or a field, and directions in which it slides are pinned. That can leave one cell's modulus a fifth too high. The moduli are Voigt's averages, an upper bound. Neighbours are counted within 1.32 times the cation's usual distance to its three nearest anions, and their means are over the cations. The mean bond length averages each kind of bond's median. The formation energy is from the elements' crystals and molecules, whose runs had their own cutoff and k-meshes, with no correction. The electrons' responses are plain r²SCAN's. The spectrum is of independent electrons on a finer mesh, with the empty bands raised by HSE06's shift. Tauc's line is fitted where α is 30,000 to 200,000 per cm, and no gap is given where it ends well below the cells' lowest transitions. The index is at 633 nm, from ε∞ in a finite field, with that spectrum's dispersion.", "check_against_measurements": {"summary": "Against measurements on dense films and bulk glasses of oxides and oxynitrides, this method's mean error, and its root-mean-square error in a change, were: density 1% low and 5% (45 cases); Young's modulus 18% low and 21% (29 cases); index 1% high and 3% (34 cases); dielectric constant κ 3% low and 37% (76 cases); Tauc gap 13% low and 23% (31 cases, and 1 with no value). Over amorphous materials of all sorts, they were 1% high and 2% for 50 bond lengths, and 1% high and 13% for 53 coordination numbers. No formation energy or thermal conductivity was compared.", "properties": {"density": {"bar": "met", "least_change_taken_as_resolved": "12%"}, "Young's modulus": {"bar": "missed, with an error in a change of 21% (23% among films), against a bar of 11% and 64% for predicting no change", "least_change_taken_as_resolved": "26%"}, "refractive index": {"bar": "missed, with an error in a change of 4.1% among films, against a bar of 3.5% and 19% for predicting no change", "least_change_taken_as_resolved": "7%"}, "dielectric constant κ": {"bar": "missed, with an error in a change of 37% (45% among films), against a bar of 15% and 90% for predicting no change", "least_change_taken_as_resolved": "57%"}, "mean bond length": {"bar": "missed, with an error in a change of 2.7% among films, against a bar of 2% and 22% for predicting no change", "least_change_taken_as_resolved": "4%"}, "mean coordination number": {"bar": "missed, with an error in a change of 13% (15% among films), against a bar of 10% and 69% for predicting no change", "least_change_taken_as_resolved": "17%"}}}, "atoms_in_the_cell": {"Al": 16, "In": 8, "O": 56, "Zn": 20}, "density_g_per_cm3": 4.892, "youngs_modulus_gpa": 102.944, "mean_coordination": 4.5, "mean_bond_length_angstrom": 1.954, "formation_energy_ev_per_atom": -2.253, "bulk_modulus_gpa": 92.319, "shear_modulus_gpa": 39.167, "failures": [], "structure_from_the_learned_potential": {"cubic_cell_side_angstrom": 10.669, "positions_angstrom": {"Al": [[5.026, 0.024, 10.179], [3.717, 4.441, 3.153], [7.729, 2.787, 0.04], [7.793, 7.898, 5.96], [8.054, 7.805, 0.95], [6.622, 5.087, 5.26], [7.037, 1.079, 8.207], [0.227, 6.589, 4.884], [1.326, 0.629, 10.142], [3.017, 3.108, 8.806], [9.045, 10.553, 10.013], [4.022, 3.954, 5.861], [9.016, 9.115, 3.909], [3.623, 6.893, 5.523], [4.534, 2.58, 1.115], [7.624, 8.509, 8.526]], "In": [[5.171, 7.989, 0.118], [5.775, 8.033, 3.43], [7.187, 0.258, 1.954], [2.708, 7.307, 2.766], [0.552, 8.139, 10.487], [2.412, 9.655, 5.307], [8.849, 3.552, 7.291], [0.68, 5.807, 8.165]], "O": [[0.238, 2.52, 3.497], [0.278, 5.362, 6.154], [8.876, 7.878, 7.436], [5.202, 4.218, 2.071], [10.063, 2.259, 6.286], [0.918, 0.985, 1.162], [0.803, 5.987, 10.512], [10.094, 10.424, 3.619], [5.48, 1.184, 8.988], [3.794, 2.905, 7.226], [7.753, 1.524, 3.618], [7.86, 10.252, 8.709], [0.725, 10.227, 6.384], [1.85, 7.422, 4.817], [6.459, 7.054, 1.587], [0.941, 8.094, 1.933], [5.7, 10.279, 3.358], [7.163, 4.471, 10.224], [9.044, 3.576, 1.106], [4.29, 8.507, 5.004], [7.817, 4.407, 4.113], [3.261, 7.575, 7.225], [3.48, 2.687, 2.57], [2.42, 4.782, 8.612], [4.048, 0.817, 0.734], [7.803, 9.474, 5.142], [2.396, 10.559, 3.444], [1.955, 9.666, 10.174], [4.463, 6.151, 10.119], [2.529, 5.332, 1.969], [9.119, 6.407, 1.32], [3.493, 10.354, 6.961], [3.755, 3.363, 10.38], [9.575, 7.725, 4.875], [8.632, 1.058, 0.577], [7.287, 7.374, 9.823], [4.505, 9.243, 9.267], [4.131, 8.492, 1.919], [6.35, 2.178, 1.075], [4.492, 5.56, 6.429], [8.076, 8.878, 2.439], [7.31, 4.888, 6.911], [6.487, 8.159, 7.243], [6.33, 9.829, 0.38], [8.063, 2.322, 8.905], [2.709, 4.08, 4.707], [6.498, 1.209, 6.56], [0.018, 5.48, 3.529], [10.489, 0.343, 9.197], [9.504, 4.98, 8.682], [0.855, 7.86, 8.411], [6.823, 6.839, 4.888], [1.879, 1.783, 8.909], [5.413, 3.789, 4.8], [4.134, 6.188, 3.867], [9.256, 8.903, 10.649]], "Zn": [[0.757, 3.944, 4.726], [0.495, 1.156, 7.491], [1.916, 1.786, 2.914], [4.607, 1.19, 7.173], [6.603, 3.142, 3.219], [4.023, 10.442, 2.362], [4.0, 6.072, 8.247], [2.643, 9.04, 8.452], [8.783, 5.193, 2.786], [6.685, 0.379, 4.889], [0.799, 10.007, 2.357], [7.386, 5.656, 8.708], [9.38, 5.071, 10.579], [4.829, 8.92, 7.014], [2.82, 5.122, 0.044], [5.932, 5.312, 0.729], [0.535, 5.921, 1.765], [10.42, 8.872, 7.151], [9.577, 1.449, 4.502], [10.074, 2.105, 1.711]]}}, "structure_relaxed_by_dft": {"cubic_cell_side_angstrom": 10.645, "positions_angstrom": {"Al": [[5.016, 0.038, 10.143], [3.714, 4.424, 3.157], [7.713, 2.774, 0.04], [7.777, 7.859, 5.946], [8.036, 7.774, 0.949], [6.597, 5.074, 5.242], [7.044, 1.095, 8.181], [0.214, 6.557, 4.871], [1.354, 0.624, 10.136], [3.022, 3.111, 8.789], [9.039, 10.533, 9.986], [4.009, 3.95, 5.854], [8.985, 9.078, 3.899], [3.611, 6.881, 5.503], [4.526, 2.579, 1.112], [7.611, 8.493, 8.507]], "In": [[5.156, 7.978, 0.115], [5.771, 8.033, 3.42], [7.179, 0.256, 1.951], [2.697, 7.282, 2.753], [0.549, 8.125, 10.467], [2.405, 9.626, 5.292], [8.832, 3.573, 7.245], [0.675, 5.812, 8.151]], "O": [[0.232, 2.501, 3.496], [0.244, 5.338, 6.151], [8.862, 7.856, 7.422], [5.194, 4.2, 2.071], [10.068, 2.279, 6.275], [0.918, 0.99, 1.17], [0.82, 5.978, 10.477], [10.06, 10.388, 3.614], [5.488, 1.201, 8.963], [3.801, 2.905, 7.218], [7.75, 1.516, 3.602], [7.854, 10.236, 8.681], [0.718, 10.23, 6.343], [1.833, 7.392, 4.809], [6.438, 7.036, 1.585], [0.931, 8.072, 1.93], [5.677, 10.267, 3.343], [7.152, 4.457, 10.197], [9.008, 3.579, 1.136], [4.283, 8.488, 4.983], [7.812, 4.373, 4.133], [3.242, 7.569, 7.197], [3.494, 2.663, 2.586], [2.411, 4.772, 8.569], [4.015, 0.827, 0.705], [7.765, 9.436, 5.126], [2.388, 10.531, 3.437], [1.977, 9.632, 10.187], [4.445, 6.149, 10.089], [2.516, 5.302, 1.971], [9.101, 6.38, 1.314], [3.482, 10.339, 6.938], [3.758, 3.375, 10.359], [9.539, 7.694, 4.868], [8.616, 1.065, 0.566], [7.272, 7.359, 9.805], [4.51, 9.233, 9.226], [4.117, 8.473, 1.911], [6.33, 2.162, 1.064], [4.486, 5.557, 6.41], [8.042, 8.852, 2.432], [7.274, 4.885, 6.898], [6.472, 8.125, 7.232], [6.309, 9.819, 0.376], [8.078, 2.328, 8.881], [2.69, 4.068, 4.706], [6.507, 1.231, 6.536], [0.014, 5.445, 3.52], [10.5, 0.308, 9.182], [9.481, 4.976, 8.653], [0.845, 7.866, 8.393], [6.799, 6.817, 4.867], [1.89, 1.781, 8.9], [5.384, 3.782, 4.777], [4.122, 6.168, 3.855], [9.227, 8.883, 10.631]], "Zn": [[0.739, 3.908, 4.747], [0.518, 1.16, 7.487], [1.915, 1.785, 2.928], [4.607, 1.191, 7.145], [6.587, 3.122, 3.218], [3.999, 10.427, 2.336], [3.99, 6.064, 8.224], [2.635, 9.025, 8.442], [8.79, 5.098, 2.763], [6.66, 0.38, 4.876], [0.791, 9.984, 2.352], [7.339, 5.655, 8.681], [9.313, 5.061, 10.538], [4.826, 8.912, 7.0], [2.799, 5.124, 0.042], [5.921, 5.296, 0.735], [0.52, 5.898, 1.754], [10.394, 8.878, 7.129], [9.562, 1.428, 4.516], [10.044, 2.096, 1.721]]}}, "run_times": ["melt and quench on the learned potential PET-MAD-S 1.6 (with VASP's single points, to correct its pressure), 6 runs (100 to 102 atoms): 2,926 to 3,509 s each on 16 vCPUs (AMD EPYC).", "r²SCAN+rVV10 relaxation in VASP, 6 runs (100 to 102 atoms): 529 to 3,512 s each on 16 vCPUs (AMD EPYC, Intel Xeon).", "r²SCAN response to a field in VASP, 4 runs (100 to 102 atoms): 1,446 to 2,490 s each on 16 vCPUs (AMD EPYC).", "r²SCAN+rVV10 force constants in VASP, 4 runs (100 to 102 atoms): 1,572 to 1,807 s each on 16 vCPUs (AMD EPYC, Intel Xeon).", "r²SCAN+rVV10 elastic constants in VASP, 6 runs (100 to 102 atoms): 1,835 to 3,130 s each on 16 vCPUs (AMD EPYC, Intel Xeon).", "HSE06 levels in VASP, 4 runs (100 to 102 atoms): 185 to 309 s each on 16 vCPUs (AMD EPYC).", "r²SCAN optical spectrum in VASP, 4 runs (100 to 102 atoms): 1,242 to 1,897 s each on 16 vCPUs (AMD EPYC, Intel Xeon)."]}